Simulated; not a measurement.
{"formula": "Ag3SbS4", "space_group": "I-42m", "property": "piezoelectric response", "method": {"name": "r²SCAN, from the Berry phases and stresses of strained cells, the Born charges and the vibrations at Γ, at 0 K", "program": "dft", "known_error": "In our tests of r²SCAN on three crystals like wurtzite, d₃₃ was 2 to 20% from the measured one, and a soft crystal's coefficients, or those whose electrons' and atoms' parts largely cancel, can be much further off."}, "notes": ["The coefficients are the independent ones of one domain, in Voigt's notation, with x along a and y in the plane of a and b. e is for a held strain, and d for a free crystal.", "The values leave out spin–orbit coupling.", "The remaining notes are on the crystal's structure and ground state.", "r²SCAN puts Cu's and Ag's filled d levels too high, so such a compound's gap is typically 0.6 to 1.1 eV too narrow, and can close."], "caution": "Some of these results are doubtful; see the notes after them.", "values": {"largest_longitudinal_e_C_per_m2": 0.43, "largest_longitudinal_d_pC_per_N": 13.3, "largest_shear_d_pC_per_N": 28.1, "size_of_hydrostatic_d_pC_per_N": 0.0, "largest_longitudinal_g_mV_m_per_N": 121, "largest_thickness_coupling_k2_percent": 2.4, "largest_shear_thickness_coupling_k2_percent": 10.8, "largest_clamped_film_e31f_C_per_m2": 0.52, "largest_harvesting_figure_GPa": 2.7, "e_C_per_m2": {"e14": -0.44, "e36": -0.24}, "d_pC_per_N": {"d14": -28.1, "d36": -12.8}, "elastic_constants_GPa": {"C11": 62.6, "C12": 49.9, "C13": 49.4, "C33": 63.9, "C44": 15.7, "C66": 18.8}}, "structure": {"cell": {"a": 5.813, "c": 11.484}, "sites": [["Ag", "2a", 0, 0, 0], ["Ag", "4d", 0, 0.5, 0.25], ["Sb", "2b", 0, 0, 0.5], ["S", "8i", 0.2356, 0.2356, 0.3796]], "relaxed_in": "r²SCAN", "starting_structure": "a calculated one from the Open Quantum Materials Database"}, "ground_state": {"method": "r²SCAN", "program": "dft", "energy_above_hull_meV_per_atom": 14, "magnetic_order": "none"}, "notes_on_the_results": {"notes": ["The longitudinal e is largest in size along (x, y, z) = (0.58, 0.58, 0.58), at −0.43 C/m². Of that, +0.60 comes from the electrons with the atoms held, and −1.03 from the atoms' shifts.", "A plate's most nearly longitudinal thickness vibration has a coupling k² of up to 2.4%, with the plate's normal along (x, y, z) = (0.57, 0.57, 0.58). Along it, the static permittivity with the cell held is 11.3, and the stiffness against stretching is 76 GPa. A shear thickness vibration's k² is up to 10.8%, with the normal along the lattice's [110]. Its motion is along (x, y, z) = (0.00, 0.00, 1.00), with an e of 0.44 C/m² in size and a stiffness at zero field of 15.7 GPa. The static permittivity along that normal is 11.6.", "In a film that its substrate holds in the plane, the transverse coefficient e₃₁,f, which is the charge on its faces for a stretch in the plane, is up to 0.52 C/m² in size, with the film's normal along (x, y, z) = (0.57, 0.57, 0.60). With that normal, e₃₁,f is +0.52 C/m² for a stretch along (x, y, z) = (−0.42, −0.42, 0.80), against +0.40 for one across that. Of the +0.52, −0.64 comes from the electrons with the atoms held, and +1.16 from the atoms' shifts. The harvesting figure e₃₁,f²/ε is up to 2.7 GPa, with the normal along (x, y, z) = (0.56, 0.56, 0.60), where the film's relative permittivity is 11.6.", "In size, the largest longitudinal d is 13.3 pC/N, along (x, y, z) = (0.58, 0.58, 0.58). The largest voltage coefficient g of a plate with electrodes on its faces, which is d over the free crystal's permittivity, both along its normal, is 121 mV m/N, along (x, y, z) = (0.57, 0.57, 0.59). The largest shear coefficient of any cut is 28.1 pC/N in size, with the field along a, and the shear in the plane normal to the field. The crystal isn't polar, so an equal pressure on all sides gives no polarisation.", "The lowest vibration at Γ, at 16 cm⁻¹, is too near zero to tell whether the crystal would distort."]}, "run_times": {"this_property": ["r²SCAN DFPT Γ-point phonons, permittivity and Born charges with their ground state (8 atoms, 200 k-points, further k-points of its own for the field's response): 49 s on 16 vCPUs (AMD EPYC).", "r²SCAN single point with Berry-phase polarisation, 3 runs (8 atoms, 8×8×8 k-mesh): 64 to 87 s each on 4 vCPUs (AMD EPYC), summing to 3.9 min.", "r²SCAN single point with Berry-phase polarisation, 2 runs (8 atoms, 8×8×8 k-mesh): 36 to 37 s each on 16 vCPUs (AMD EPYC).", "Together these used 48 vCPU-minutes."]}}